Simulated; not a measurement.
{"formula": "MoIr2Zn", "space_group": "P4/mmm", "property": "relaxed structure and formation energy", "method": {"name": "r²SCAN", "program": "our DFT code", "known_error": "On alloys and other crystals with few anions or none in our tests, it missed measured formation enthalpies by 0.05 eV per atom and volumes by 1.5% on average. Its competing phases and elements may have used any of our builds. Put on one zero, their energies agreed within 0.13 meV per atom in nine of ten, but about one magnetic run in fifty ended in another state."}, "notes": ["A learned potential took the relaxation's first steps, and DFT finished it. No distortion of lower symmetry was looked for, except any that an order of spins or orbitals brings, so the crystal may be unstable against one.", "The values with spin–orbit coupling rest on a further run, with no atom moved. All the others leave it out. In our tests on six compounds, our DFT code and VASP differed by 0.01 eV per atom on average in the coupling's effect on the formation energy.", "The hull is built from a list of measured and predicted phases of these elements, in the same method. Most of those were relaxed by a learned potential and then loosely by DFT, which in a few left the potential's cell as it was.", "In our tests the cohesive energies of 22 transition metals missed by 0.4 eV per atom on average, and a compound carries its elements' errors in proportion.", "The states at the Fermi level are averaged over about 0.1 eV.", "The formation energy is relative to bcc Mo, fcc Ir and hcp Zn.", "Our list of phases has no other structure of this formula, so none was compared."], "structure": {"cell": {"a": 2.816, "c": 7.167}, "sites": [["Mo", "1a", 0, 0, 0], ["Ir", "2h", 0.5, 0.5, 0.254], ["Zn", "1b", 0, 0, 0.5]], "relaxed_in": "r²SCAN", "before_relaxation": {"source": "a calculated one from the Alexandria database", "space_group": "P4/mmm", "cell": {"a": 2.837, "c": 7.267}, "sites": [["Mo", "1a", 0, 0, 0], ["Ir", "2h", 0.5, 0.5, 0.2518], ["Zn", "1b", 0, 0, 0.5]]}}, "values": {"formation_energy_eV_per_atom": -0.33, "energy_above_hull_meV_per_atom": 6, "cohesive_energy_eV_per_atom": 5.67, "band_gap_eV": 0.0, "states_at_fermi_level_per_eV_per_atom": 0.48, "unenhanced_sommerfeld_coefficient_mJ_per_K2_per_mol_of_atoms": 1.14, "density_g_per_cm3": 15.94, "volume_Å3_per_atom": 14.21, "magnetic_order": "none", "formation_energy_with_spin_orbit_eV_per_atom": -0.318, "band_gap_with_spin_orbit_eV": 0.0, "states_at_fermi_level_with_spin_orbit_per_eV_per_atom": 0.5, "dimensions_of_bonding": 3, "is_polar": false, "nearest_neighbours_Å": {"Ir–Zn": 2.66, "Mo–Ir": 2.7}, "neighbours": {"Mo": "8 Ir at 2.70 Å and 4 Mo at 2.82 Å [cuboctahedron]", "Ir": "4 Zn at 2.66 Å, 4 Mo at 2.70 Å and 4 Ir at 2.82 Å [cuboctahedron]", "Zn": "8 Ir at 2.66 Å and 4 Zn at 2.82 Å [cuboctahedron]"}, "shortest_distances_of_other_pairs_Å": {"Mo–Zn": 3.58}, "lowest_mixture_of_other_formulas": [{"formula": "MoIr2", "space_group": "Pnma", "share_of_atoms": 0.417, "formation_energy_eV_per_atom": -0.361, "structure_is_from": "Alexandria"}, {"formula": "Ir4Zn9", "space_group": "I4/mmm", "share_of_atoms": 0.361, "formation_energy_eV_per_atom": -0.305, "structure_is_from": "our own calculations"}, {"formula": "MoIr", "space_group": "Pmma", "share_of_atoms": 0.222, "formation_energy_eV_per_atom": -0.34, "structure_is_from": "the Materials Project"}], "energy_above_that_mixture_meV_per_atom": 6}, "notes_on_the_results": {"notes": ["No lower state came from starting with parallel or opposed spins."]}, "run_times": {"relaxation_and_ground_state": ["The learned potential PET-MAD, first guess at the structure, which DFT may not use (4 atoms): 13 s on 4 vCPUs (Intel Xeon).", "Our DFT code, r²SCAN single point, 11 runs: from 6 s (4 atoms, 648 k-points, light settings) to 17 s (8 atoms, 400 k-points, spin-polarised, light settings) on 4 vCPUs (AMD EPYC), summing to 1.7 min.", "Our DFT code, r²SCAN relaxation (4 atoms, 726 k-points, 6 steps): 12 s on 4 vCPUs (AMD EPYC).", "Our DFT code, r²SCAN relaxation (4 atoms, 3,888 k-points, 6 steps): 20 s on 16 vCPUs (Intel Xeon).", "Our DFT code, r²SCAN single point with band energies (4 atoms, 768 k-points, bands at 333 k-points): 11 s on 4 vCPUs (AMD EPYC).", "Our DFT code, r²SCAN single point with density of states (4 atoms, 3,200 k-points): 13 s on 4 vCPUs (AMD EPYC).", "Our DFT code, r²SCAN+SOC single point with density of states (4 atoms, 3,200 k-points): 17 s on 16 vCPUs (AMD EPYC).", "Together these used 20 vCPU-minutes."]}}